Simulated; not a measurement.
{"formula": "CaYRh2As2", "space_group": "P-3m1", "property": "Bader charges", "method": {"name": "r²SCAN, with Bader's analysis of the density", "program": "our DFT code", "known_error": "In our tests on over 100 crystals, our DFT code's and VASP's mean charges of an element differed by 0.01 e in the median, and by about 0.3 e at most, in perchlorates, where our DFT code's match a calculation with all the electrons."}, "notes": ["A Bader charge is not an oxidation state: in a salt it's usually smaller, and in an alloy it also counts how the atoms share the space.", "Our own script averages the atoms' charges, and gives any maximum of the density on a bond between two like atoms of a non-metal or metalloid to those atoms.", "Electrons between the atoms, as in an electride, count as an atom's unless the density has a maximum there."], "values": {"mean_charges_e": {"Ca": 1.44, "Y": 1.82, "Rh": -0.88, "As": -0.75}, "mean_basin_volumes_Å3": {"Ca": 13.8, "Y": 15.1, "Rh": 23.4, "As": 23.3}}, "structure": {"cell": {"a": 4.15, "c": 8.21}, "sites": [["Ca", "1a", 0, 0, 0], ["Y", "1b", 0, 0, 0.5], ["Rh", "2d", "1/3", "2/3", 0.2624], ["As", "2d", "1/3", "2/3", 0.7458]], "relaxed_in": "r²SCAN", "starting_structure": "a calculated one from the Alexandria database"}, "ground_state": {"method": "r²SCAN", "program": "our DFT code", "energy_above_hull_meV_per_atom": 83, "magnetic_order": "none"}, "run_times": {"this_property": ["Our DFT code, r²SCAN single point with Bader charges (6 atoms, 882 k-points): 17 s on 4 vCPUs (AMD EPYC)."]}}